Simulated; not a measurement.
{"formula": "Rb2NaCuCl6", "space_group": "Fm-3m", "property": "band gap", "method": {"name": "HSE06, without phonons or spin–orbit coupling", "program": "dft", "known_error": "In our tests on 44 magnetic insulators of 3d metals, HSE06 missed the measured gap, mostly an edge of absorption, by 0.7 eV on average, and was usually too wide."}, "notes": ["Whether the gap is direct is judged in the zone of the magnetic cell, which is twice as large as the crystal's primitive cell and folds its bands.", "HSE06 can hold up moments and open a false gap in a compound of more than divalent copper that is really a metal.", "The remaining notes are on the crystal's structure and ground state.", "r²SCAN+rVV10 can choose the wrong magnetic order, or give one to a crystal that really has none."], "values": {"band_gap_eV": 1.42, "gap_type": "indirect", "least_direct_gap_eV": 1.52, "sizes_of_the_largest_moments_within_atomic_spheres_μB": {"Cu": 0.88, "Cl": 0.14}}, "structure": {"cell": {"a": 10.02}, "sites": [["Rb", "8c", 0.25, 0.25, 0.25], ["Na", "4a", 0, 0, 0], ["Cu", "4b", 0.5, 0.5, 0.5], ["Cl", "24e", 0.2666, 0, 0]], "relaxed_in": "r²SCAN+rVV10", "starting_structure": "a calculated one from the Alexandria database"}, "ground_state": {"method": "r²SCAN+rVV10", "program": "dft", "energy_above_hull_meV_per_atom": 24, "band_gap_eV": 0.52, "magnetic_order": "antiferromagnetic"}, "run_times": {"this_property": ["HSE06 single point with band energies (20 atoms, 18 k-points, bands at 5 k-points, spin-polarised): 29 s on 16 vCPUs (Intel Xeon)."]}}